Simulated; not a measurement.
{"film": "ZrSi2", "face": "ZrSi₂(021)", "precursor": "ZrCpCl3", "co_reactants": ["SiH3N(CH3)2"], "abbreviations": {"CpH": "cyclopentadiene, C5H6", "Cp": "cyclopentadienyl, C5H5"}, "about": "A calculated cycle of thermal atomic layer deposition (ALD), in growth on one face of the film itself, so it says nothing of nucleation on another material. Its values are calculated, and use a measurement only where they say so. The precursor and the process may never have been tried, and volatility wasn't calculated. * marks an adsorbed species, (g) a gas and (s) a solid. Formulas show which atoms are joined, and no multiple bonds.", "caveat": "In rev-vdW-DF2's tests of this slab with Cl, CO and an adatom, a finer k-mesh than the energies' moved an energy of adsorption by up to 0.02 eV (1.3%), a wider cell (where the site was the same) by 0.03 eV (2.3%), and more held layers by 0.10 eV (7.1%), where the percentages are of those energies' mean size. By rev-vdW-DF2's static energies this ending would take up more Si even at the film's Si-poor limit, so a lone fragment here binds to a face that would probably be partly covered.", "series": ["Thermal ALD on ZrSi₂(021) with SiH3N(CH3)2, in which the metal's precursor changes", "Thermal ALD on ZrSi₂(021) from ZrCpCl3, in which the co-reactant changes", "Thermal ALD from ZrCpCl3 and SiH3N(CH3)2, in which the film or its face changes"], "conditions": "ZrCpCl3 at 10 Pa for 2 s, then SiH3N(CH3)2 at 100 Pa for 10 s, each followed by 5 s in vacuum.", "method": {"slab": "The slab was cut from the crystal at rev-vdW-DF2's lattice (a = 3.698, b = 14.789, c = 3.674 Å), and is 8.9 Å thick, with its lowest 56% of atoms held and Si outermost. In rev-vdW-DF2 it had the lowest surface energy, by only 2.8%, of 36 endings of 9 low-index faces that aren't polar, each in its smallest cell, at chemical potentials midway between those of the film's equilibria with its two neighbouring solids.", "dft": "Plane-wave PAW DFT in our DFT code. Each adsorbed fragment and each step was calculated alone on a slab about 11 to 14 Å wide. Learned potentials proposed poses and paths, and rev-vdW-DF2 gave the structures and the adsorbates' harmonic vibrations. r²SCAN+rVV10, optB88-vdW and RPBE are single points on those. optB88-vdW is close kin to rev-vdW-DF2, so their agreement shows little. RPBE has no dispersion, and can leave a molecule unbound on those structures, which acts as a false barrier to its landing, so its kinetics means little for bulky precursors.", "network": "The steps were listed by rule: the loss of each ligand, the scissions of small fragments, chosen transfers of H and of ligands, and the ways to volatile products. A step outside that list may be faster. A metal complex or silane that any of our cycles doses is taken only in the pose in which it lands, even where a step makes it on the face. Some have a form that is lower by 0.2 to about 2 eV, so such a step can be far too slow. A larger ligand breaks down only by the one or two routes that a rough search with the learned potential PET-MAD found easiest, and takes H in one order. That choice matters: for one Ru precursor, adding other cycles' carbon fragments cut the growth 7 to 600 times, and the precursor's own deposition thousands of times.", "rates": "Harmonic transition-state theory, on the adsorbates' own modes less a saddle's lowest, with those under 50 cm⁻¹ raised to that, and ideal gases with their full entropy. There's no tunnelling, and equivalent paths count once. Diffusion and a molecule's landing in its adsorbed state are assumed to have no barrier. An atom joins or leaves a solid, with no barrier, as a bare adatom. On a flat face a lone one usually lies well above the solid, so the last ligand may leave more easily at a real step or island. A metal atom can also do so with one of the face's O, as at a kink, and in a further run with one halogen. Either can give etching, which may or may not be real. Where DFT's layers of a compound film's own elements, or of Al or Zn, gather into islands, atoms also pass straight between those and the solids, which can speed etching as well as growth, though a step's values are a lone adatom's. Other atoms first have to leave theirs.", "simulation": "Our own mean-field rate equations, with 15 sites a nm² and nothing fitted to measurements, ran from the clean face for up to 100 cycles. Residues can go on building up for thousands, so even a growth that isn't marked as still changing may later fall, or stop. By-products never return, one with a metal, Si or B but no C or H leaves no faster than its vapour pressure in that functional allows (where it isn't also a reactant, and the calculated solids and 100 Pa of O2 can make it up; RPBE's is often many powers of ten above the others', and can give false etching), and the face keeps its structure. In a cycle, residues stay on top and block the face, and a solid that their chemical potentials favour is only noted. The precursor was also run by itself, on the steps that all its cycles on this face share, and once more with its metal's carbides, nitrides, oxides and phosphides free to grow and one atomic layer of the film within reach. Any carbon of its own can also become graphite, with no barrier, in a third such run, and in no other. In those three its own O, and its N except on a nitride, are crowded as its other fragments are. No other solid has a surface of its own, so the model can miss the growth of an oxide that ends a real window. The cycles ended sooner only where they repeated exactly, or were very slow to integrate. Any others are marked as still changing if their deposit varied by over 5% plus 0.005 atoms a nm² in the last 30, unless they swing. A swing's mean can depend on the time steps. The metal and each calculated compound of the film's two elements can grow, with no barrier to nucleation or to mixing, though a bare metal atom reaches a compound only through its pure solid, and one atomic layer of the earlier film can react in each cycle, or in the whole of a reactant's run by itself. Many windows rest on that depth. Si or B that nothing takes up stays adsorbed, so its dose limits itself by assumption. Bare foreign adatoms that are under 1e-20 a site name no solid, unless the face also holds islands of them, or bare carbon chains.", "crowding": "A fragment's binding weakens as in DFT's layers of it, or of one with the same two or more atoms other than H, and steeply beyond the densest, which a small cell can make too sharp for a large ligand. Any other, and NH3, is raised by the layer's spreading pressure times its van der Waals footprint, and if it's volatile by at most its binding. Any attraction in DFT's layers is left out, unless single atoms gather into islands. A gas with a calculated vapour pressure counts as volatile above 1e-4 Pa, a sharp switch that can itself start or stop the growth. Only this cycle's own layers lend their curves, so another cycle on this face may crowd the same fragment differently. A molecule that may lie on top of the layer takes almost no room, so one that evaporates slowly can pile up past a layer. A metal complex's saddle is raised as its reactants are, and any other by the mean of its two sides. There are no hydrogen bonds between unlike species, so NH3 and H2O are hindered too much. In 5678 of our rev-vdW-DF2 calculations of a fragment or a saddle in a layer of another, made after this rule was chosen, the mean rise was 0.52 eV, and 0.80 eV by this rule, whose mean error was 0.50 eV (77% of the rises' mean size). 40% of those layers were of O, CO, Cl or F, and 75% on pure metals. A full layer can jam, since a step's products need their whole size in it, which can give a false lack of growth. Growth can be very sensitive to those sizes: making one residue 7% smaller cut one cycle's a hundredfold, and giving fragments that differ only in H their own sizes, in place of one, moved some onsets by over 200 K, in several functionals alike. The model also assumes that H crowds only H, that bare metal atoms crowd only each other, that a co-reactant's own O, N, halogen, Si, B, Al or Zn species crowd only each other (but for O beside a halide or oxide precursor), and that all the rest crowd each other. In DFT's layers those groups do crowd each other. The assumption stands in for a real layer's defects and for reactions on top of it, so the groups' amounts can add up to more than a real face holds. One further run has a single group. Where a layer was calculated in two cells, and its lone fragment binds more strongly in the wider one than in the narrower, that gain is left out, as is any smaller repulsion."}, "checks_against_measurements": ["This model missed our pass mark against published processes (70% of each outcome right, and temperatures within 50 K, better than guessing their median and 75% in order). So did an earlier version, whose cases guided its changes. It ran at its own doses, on flat faces, and is fitted to no case, but wasn't built blind to any. Growth counted, self-limited or not, at any temperature that the paper tried, unless one foreign solid stayed favoured. The figures are rev-vdW-DF2's. Its new cases are too few for a pass. Of 6 processes that grew the metal, it grew it in 3, but all of those are just old cases with one more dose. In 6 that grew an oxide or a nitride, it grew no metal, but nothing else either. For 7 precursors, its temperatures of decomposition were a mean 219 K from the published ones (42% of the absolute temperature; +162 K with its sign), or 120 K (23%; +40 K) if their carbon can become graphite, against 85 K for guessing their median. Many of the published ones are only upper bounds, and one is disputed. On the old cases, which are no test of the changes, it grew the metal in 19 of the 24 that did (RPBE in 4, and rev-vdW-DF2 in 2 if every adsorbate crowds every other), and wrongly in 3 of the 11 that didn't. It was off by 78 K (16%; +58 K) in 18 lowest reported temperatures of growth, against 47 K for guessing, and by 267 K (50%; +255 K) in 8 of decomposition, or 126 K (24%; +37 K) with graphite, against 86 K. Temperatures outside 50 to 650 °C count as those ends, and without graphite 9 of the 15 precursors didn't decompose below 650 °C. Most of the processes that grew the metal burn the ligands of Ru, Rh or Ir, and none confirms the model's growth from a chloride, or of a silicide or an aluminide.", "The model also missed our pass mark on published processes for Co, Cu, Ni, Pt, W and four nitrides, with no silicide or aluminide among them. They were listed beforehand, but the model was then changed after runs on closely related cycles, and a few weren't calculated. In rev-vdW-DF2 it grew the metal in 13 of 15 that did (7 if every adsorbate crowds every other, and 4 in RPBE), though two of those were only a Cu precursor's own decomposition. The count stayed at 13 until more of nitrogen's steps were added, which made it 14, but that came after these results had been seen, so the gain is no test. It grew the metal in just 2 of 12 more that had been set aside as poorer tests. It grew a conducting nitride in 2 of 10 that did, and only from 450 °C. Of 28 that gave an oxide, another nitride or nothing, it wrongly grew the conductor in 11 (4 with that crowding), and nothing in 14. With O₂ or O₃ as the only co-reactant, all 12 processes of Co, Cu, Ni and W really gave oxides, but it gave the metal in 7. It was off by a mean 122 K (23% of the absolute temperature; +89 K with its sign) in 11 lowest reported temperatures of growth, most of all on the nitrides, against 79 K for guessing their median. In 11 temperatures of decomposition, many only bounds and none on Cu or Ni, it was off by 264 K (51%; +264 K), or 135 K (26%; +84 K) with graphite, against 66 K. Those figures count as 650 °C the 2 that didn't grow below that, and the 7 that didn't decompose (1 with graphite).", "Against the tabulated enthalpies of 26 whole reactions of 12 precursors (halides, carbonyls and RuO₄), for each molecule of precursor, the mean absolute error was 1.57 eV (47% of the mean size) in rev-vdW-DF2, 1.59 (47%) in r²SCAN+rVV10, 1.94 (57%) in optB88-vdW and 1.76 (52%) in RPBE. Every one was too far uphill in every method, so the methods' spread doesn't show this error. VASP repeated three of them in all but RPBE, and was a further 0.05 to 0.36 eV uphill (2% to 13% of the error). In rev-vdW-DF2, 93 differences between them of over 0.3 eV (5.1 on average) were 15% off, and 95% had the right sign. So rev-vdW-DF2 missed our pass mark (0.5 eV and 15%). For 3 that burn two precursors' ligands, the mean absolute error was 5.53 eV (8.9% of the mean size) in rev-vdW-DF2, 4.46 (7.1%) in r²SCAN+rVV10, 5.67 (9.1%) in optB88-vdW and 4.88 (7.8%) in RPBE. So rev-vdW-DF2 missed our pass mark (the same).", "Against 15 barriers of small molecules on Ru, Rh, Ir and NiAl, derived from measurements (three are those of functionals that match molecular beams, one of them RPBE), the mean absolute error was 0.41 eV (46% of the mean size) in rev-vdW-DF2, 0.50 (55%) in r²SCAN+rVV10, 0.35 (39%) in optB88-vdW and 0.16 (18%) in RPBE. On average rev-vdW-DF2 put the 7 from the gas 0.56 eV (77%) too low, the 5 splittings on the surface 0.29 eV (31%) too low and the 3 recombinations 0.28 eV (22%) too high. In rev-vdW-DF2, 29 differences between them of over 0.2 eV (0.87 on average) were 58% off, and 86% had the right sign. So rev-vdW-DF2 missed our pass mark (0.2 eV and 25%, with differences under 50% off and 85% right in sign). RPBE met it. Trends between faces are barely tested. No measured case had a halogen, a precursor or a large ligand, or was on Mo or a silicide.", "Against 9 binding energies of H, O and small molecules on Ru, Rh and Ir, derived from measurements, the mean absolute error was 0.33 eV (29% of the mean size) in rev-vdW-DF2, 0.49 (43%) in r²SCAN+rVV10, 0.33 (29%) in optB88-vdW and 0.29 (25%) in RPBE. In rev-vdW-DF2, all of them were too strong. RPBE's error is mostly that of NH₃ and two alkanes, which it binds too weakly or not at all. In rev-vdW-DF2, 7 differences between them of over 0.2 eV (0.61 on average) were 25% off, and 100% had the right sign. So rev-vdW-DF2 missed our pass mark (0.2 eV and 25%, with differences under 50% off and 85% right in sign). Trends between faces are barely tested. No measured case had a halogen, a precursor or a large ligand, or was on Mo or a compound."], "this_network": {"fragments": 106, "steps": {"with a saddle": 155, "with no saddle on their lowest proposed path": 1, "with an estimated top": 3, "dropped, since a fragment of theirs falls apart by itself": 1}, "layers": 19}, "how_steps_are_given": "Each functional's list is the reaction energy and the barrier (electronic, in eV), and log10 of the rate constant per second at 200, 300 and 400 °C. All are for the bare face, and count from reactants that lie apart, so crowding changes them. A rate is the constant times each reactant's coverage, and a landing's is for one site at its dose's pressure. The bonds and the prefactor are rev-vdW-DF2's, and the prefactor goes with the electronic barrier at 300 °C. The lists of fastest steps rank only scissions, chosen transfers and desorption, and not additions or most other reverse steps, which may be faster.", "cycle": {"simulation": "rev-vdW-DF2's at 400 °C", "outcome": "no growth of ZrSi2, with solid Si3N4 favoured", "route": "A closed route for one unit of film, which doesn't run at any useful rate. It's pieced together from the commonest steps in any of that simulation's cycles, with a preference for taking up a co-reactant and for ordinary by-products.", "net": {"reaction": "ZrCpCl3(g) + 2 SiH3N(CH3)2(g) → ZrSi2(s) + CpH(g) + 2 CH3NCH2(g) + 2 H2(g) + 3 HCl(g)", "electronic energy, and free energy at 200, 300 and 400 °C with each gas at 1 bar, in eV": {"rev-vdW-DF2": [6.13, 2.72, 2.1, 1.48], "r²SCAN+rVV10": [6.85, 3.44, 2.82, 2.2], "optB88-vdW": [6.65, 3.24, 2.62, 1.99], "RPBE": [5.76, 2.35, 1.73, 1.11]}, "agreement": "The functionals agree on the sign at 300 °C, where they differ by up to 1.09 eV, or 47% of its mean size."}, "doses": [{"dose": "ZrCpCl3", "sum": "ZrCpCl3(g) + 4 CHCC* + 2 Si* → ZrSi2(s) + CpH(g) + 4 CCC* + 3 HCl(g)", "steps": [{"step": "ZrCpCl3(g) → ZrCpCl3*", "rev-vdW-DF2": [-1.55, 0.0, 3.7, 3.7, 3.6], "r²SCAN+rVV10": [-1.54, 0.0, 3.7, 3.7, 3.6], "optB88-vdW": [-1.6, 0.0, 3.7, 3.7, 3.6], "RPBE": [0.1, 0.1, -3.5, -3.0, -2.7]}, {"step": "ZrCpCl3* → ZrCpCl2* + Cl*", "rev-vdW-DF2": [-1.04, 0.13, 11.3, 11.6, 11.8], "r²SCAN+rVV10": [-1.14, 0.12, 11.5, 11.7, 11.9], "optB88-vdW": [-0.93, 0.16, 11.0, 11.3, 11.6], "RPBE": [-0.81, 0.16, 11.0, 11.3, 11.5], "bonds_at_the_saddle": "Zr–Cl 2.92 Å", "log10_prefactor": 12.8}, {"step": "ZrCpCl2* → ZrCpCl* + Cl*", "rev-vdW-DF2": [0.08, 0.78, 4.5, 6.0, 7.0], "r²SCAN+rVV10": [0.02, 0.9, 3.3, 4.9, 6.1], "optB88-vdW": [0.16, 0.81, 4.2, 5.7, 6.8], "RPBE": [0.0, 0.8, 4.4, 5.8, 6.9], "bonds_at_the_saddle": "Zr–Cl 3.54 Å", "log10_prefactor": 12.8}, {"step": "ZrCpCl* → ZrCl* + (Cp)*", "note": "Its top is the highest of several saddles.", "rev-vdW-DF2": [1.06, 1.75, -4.3, -1.1, 1.1], "r²SCAN+rVV10": [1.1, 1.87, -5.6, -2.2, 0.2], "optB88-vdW": [1.05, 1.71, -3.9, -0.8, 1.4], "RPBE": [1.04, 1.67, -3.5, -0.4, 1.7], "bonds_at_the_saddle": "Zr–C 2.59 Å", "log10_prefactor": 14.3}, {"step": "CHCC* → CCC* + H*", "times": "4", "rev-vdW-DF2": [0.41, 1.41, -0.7, 1.7, 3.4], "r²SCAN+rVV10": [0.39, 1.49, -1.5, 1.1, 2.9], "optB88-vdW": [0.4, 1.45, -1.1, 1.4, 3.2], "RPBE": [0.48, 1.47, -1.3, 1.2, 3.0], "bonds_at_the_saddle": "C–H 1.51 Å", "log10_prefactor": 14.1}, {"step": "(Cp)* + H* → CpH*", "rev-vdW-DF2": [0.04, 1.05, 2.2, 4.1, 5.4], "r²SCAN+rVV10": [0.0, 1.12, 1.5, 3.5, 4.9], "optB88-vdW": [0.07, 1.1, 1.7, 3.7, 5.0], "RPBE": [0.11, 1.02, 2.6, 4.4, 5.6], "bonds_at_the_saddle": "C–H 1.41 Å", "log10_prefactor": 13.3}, {"step": "CpH* → CpH(g)", "rev-vdW-DF2": [1.49, 1.49, 2.8, 5.4, 7.3], "r²SCAN+rVV10": [1.72, 1.72, 0.3, 3.4, 5.5], "optB88-vdW": [1.44, 1.44, 3.3, 5.8, 7.6], "RPBE": [0.26, 0.26, 13.0, 13.1, 13.1], "log10_prefactor": 18.5}, {"step": "ZrCl* → Zr* + Cl*", "rev-vdW-DF2": [0.65, 1.32, -1.9, 0.5, 2.3], "r²SCAN+rVV10": [0.66, 1.5, -3.7, -1.0, 1.0], "optB88-vdW": [0.72, 1.37, -2.4, 0.1, 1.9], "RPBE": [0.89, 1.64, -5.3, -2.2, -0.1], "bonds_at_the_saddle": "Zr–Cl 3.28 Å", "log10_prefactor": 12.2}, {"step": "Cl* + H* → HCl*", "times": "3", "rev-vdW-DF2": [2.0, 2.05, -7.4, -3.5, -0.8], "r²SCAN+rVV10": [2.19, 2.24, -9.5, -5.3, -2.3], "optB88-vdW": [1.99, 2.03, -7.3, -3.4, -0.7], "RPBE": [1.85, 1.85, -5.8, -2.2, 0.3], "bonds_at_the_saddle": "Cl–H 1.30 Å", "log10_prefactor": 14.5}, {"step": "HCl* → HCl(g)", "times": "3", "rev-vdW-DF2": [0.23, 0.23, 12.6, 12.9, 13.1], "r²SCAN+rVV10": [0.24, 0.24, 12.5, 12.8, 13.0], "optB88-vdW": [0.25, 0.25, 12.5, 12.8, 13.0], "RPBE": [-0.18, 0.0, 13.0, 13.1, 13.1], "log10_prefactor": 15.0}, {"step": "Zr* → Zr(s)", "reaction_energy_eV": {"rev-vdW-DF2": 0.42, "r²SCAN+rVV10": 0.54, "optB88-vdW": 0.37, "RPBE": 0.44}}, {"step": "1/2 Zr(s) + Si* → 1/2 ZrSi2(s)", "times": "2", "reaction_energy_eV": {"rev-vdW-DF2": -0.78, "r²SCAN+rVV10": -0.8, "optB88-vdW": -0.73, "RPBE": -0.72}}]}, {"dose": "SiH3N(CH3)2", "sum": "2 SiH3N(CH3)2(g) + 4 CCC* → 2 CH3NCH2(g) + 4 CHCC* + 2 H2(g) + 2 Si*", "steps": [{"step": "SiH3N(CH3)2(g) → SiH3N(CH3)2*", "times": "2", "rev-vdW-DF2": [-1.38, 0.0, 5.0, 4.9, 4.9], "r²SCAN+rVV10": [-1.54, 0.0, 5.0, 4.9, 4.9], "optB88-vdW": [-1.26, 0.0, 5.0, 4.9, 4.9], "RPBE": [-0.08, 0.0, -1.1, -1.1, -1.0]}, {"step": "SiH3N(CH3)2* → SiH2N(CH3)2* + H*", "times": "2", "rev-vdW-DF2": [-0.53, 0.21, 11.4, 11.7, 12.0], "r²SCAN+rVV10": [-0.58, 0.32, 10.2, 10.8, 11.1], "optB88-vdW": [-0.63, 0.25, 11.0, 11.4, 11.6], "RPBE": [-0.9, 0.23, 11.2, 11.5, 11.8], "bonds_at_the_saddle": "Si–H 1.73 Å", "log10_prefactor": 13.6}, {"step": "SiH2N(CH3)2* → SiHN(CH3)2* + H*", "times": "2", "rev-vdW-DF2": [-0.31, 0.45, 8.9, 9.6, 10.1], "r²SCAN+rVV10": [-0.4, 0.47, 8.7, 9.5, 10.0], "optB88-vdW": [-0.2, 0.57, 7.7, 8.6, 9.3], "RPBE": [-0.35, 0.44, 9.0, 9.7, 10.2], "bonds_at_the_saddle": "Si–H 2.17 Å", "log10_prefactor": 13.6}, {"step": "SiHN(CH3)2* → SiN(CH3)2* + H*", "times": "2", "rev-vdW-DF2": [-0.66, 0.26, 11.3, 11.7, 12.0], "r²SCAN+rVV10": [-0.71, 0.27, 11.2, 11.6, 11.9], "optB88-vdW": [-0.59, 0.3, 10.9, 11.3, 11.7], "RPBE": [-0.68, 0.24, 11.5, 11.9, 12.2], "bonds_at_the_saddle": "Si–H 2.05 Å", "log10_prefactor": 14.0}, {"step": "SiN(CH3)2* → N(CH3)2* + Si*", "times": "2", "rev-vdW-DF2": [-0.39, 0.91, 1.9, 3.6, 4.7], "r²SCAN+rVV10": [-0.39, 1.03, 0.7, 2.5, 3.9], "optB88-vdW": [-0.42, 0.93, 1.7, 3.4, 4.6], "RPBE": [0.05, 1.19, -1.0, 1.2, 2.7], "bonds_at_the_saddle": "N–Si 2.31 Å", "log10_prefactor": 11.6}, {"step": "N(CH3)2* → CH3NCH2* + H*", "times": "2", "rev-vdW-DF2": [0.3, 1.29, 1.1, 3.2, 4.7], "r²SCAN+rVV10": [0.22, 1.4, 0.0, 2.3, 3.9], "optB88-vdW": [0.32, 1.35, 0.4, 2.6, 4.2], "RPBE": [0.37, 1.42, -0.3, 2.0, 3.7], "bonds_at_the_saddle": "C–H 1.78 Å", "log10_prefactor": 14.5}, {"step": "CH3NCH2* → CH3NCH2(g)", "times": "2", "rev-vdW-DF2": [1.79, 1.79, 0.0, 3.1, 5.3], "r²SCAN+rVV10": [1.98, 1.98, -2.1, 1.5, 3.9], "optB88-vdW": [1.78, 1.78, 0.1, 3.3, 5.4], "RPBE": [0.82, 0.82, 10.3, 11.7, 12.6], "log10_prefactor": 18.9}, {"step": "CCC* + H* → CHCC*", "times": "4", "rev-vdW-DF2": [-0.41, 1.0, 2.8, 4.6, 5.9], "r²SCAN+rVV10": [-0.39, 1.1, 1.7, 3.7, 5.1], "optB88-vdW": [-0.4, 1.05, 2.2, 4.1, 5.5], "RPBE": [-0.48, 0.99, 2.8, 4.6, 5.9], "bonds_at_the_saddle": "C–H 1.51 Å", "log10_prefactor": 13.4}, {"step": "2 H* → H2*", "times": "2", "rev-vdW-DF2": [0.97, 1.3, 0.1, 2.5, 4.1], "r²SCAN+rVV10": [1.15, 1.46, -1.6, 1.0, 2.9], "optB88-vdW": [0.96, 1.33, -0.2, 2.1, 3.8], "RPBE": [0.93, 1.29, 0.2, 2.5, 4.1], "bonds_at_the_saddle": "H–H 1.20 Å", "log10_prefactor": 13.8}, {"step": "H2* → H2(g)", "times": "2", "rev-vdW-DF2": [0.14, 0.14, 13.0, 13.1, 13.1], "r²SCAN+rVV10": [0.17, 0.17, 13.0, 13.1, 13.1], "optB88-vdW": [0.11, 0.11, 13.0, 13.1, 13.1], "RPBE": [-0.06, 0.0, 13.0, 13.1, 13.1], "log10_prefactor": 14.3}]}]}, "competing_reactions": {"fastest_steps_of_each_reactant_and_ligand": {"ZrCpCl3*": [{"step": "ZrCpCl3* → ZrCpCl2* + Cl*", "values": "as above"}, {"step": "ZrCpCl3* + Si* → ZrCpCl2* + SiCl*", "rev-vdW-DF2": [-0.65, 0.54, 6.5, 7.5, 8.2], "r²SCAN+rVV10": [-0.71, 0.6, 5.9, 7.0, 7.8], "optB88-vdW": [-0.5, 0.64, 5.4, 6.6, 7.5], "RPBE": [-0.66, 0.5, 7.0, 7.9, 8.6], "bonds_at_the_saddle": "Zr–Cl 2.64 Å, Cl–Si 2.46 Å", "log10_prefactor": 12.3}, {"step": "ZrCpCl3* → ZrCpCl3(g)", "rev-vdW-DF2": [1.55, 1.55, 2.5, 5.2, 7.1], "r²SCAN+rVV10": [1.54, 1.54, 2.6, 5.3, 7.1], "optB88-vdW": [1.6, 1.6, 2.1, 4.8, 6.7], "RPBE": [-0.1, 0.0, 13.0, 13.1, 13.1], "log10_prefactor": 18.9}], "SiH3N(CH3)2*": [{"step": "SiH3N(CH3)2* → SiH2N(CH3)2* + H*", "values": "as above"}, {"step": "SiH3N(CH3)2* → N(CH3)2* + SiH3*", "note": "Its top isn't a converged saddle, but is held where a learned potential's was.", "rev-vdW-DF2": [-0.92, 0.45, 8.5, 9.4, 10.0], "r²SCAN+rVV10": [-0.93, 0.55, 7.4, 8.5, 9.2], "optB88-vdW": [-0.99, 0.38, 9.2, 9.9, 10.5], "RPBE": [-1.0, 0.41, 9.0, 9.8, 10.3], "log10_prefactor": 13.3}, {"step": "SiH3N(CH3)2* → SiH3N(CH3)2(g)", "rev-vdW-DF2": [1.38, 1.38, 5.2, 7.6, 9.3], "r²SCAN+rVV10": [1.54, 1.54, 3.4, 6.2, 8.1], "optB88-vdW": [1.26, 1.26, 6.4, 8.7, 10.2], "RPBE": [0.08, 0.08, 13.0, 13.1, 13.1], "log10_prefactor": 19.7}], "(Cp)*": [{"step": "(Cp)* → cyclo[CCHCHCHCH]* + H*", "rev-vdW-DF2": [-0.56, 1.07, 3.6, 5.3, 6.5], "r²SCAN+rVV10": [-0.57, 1.17, 2.5, 4.4, 5.7], "optB88-vdW": [-0.52, 1.09, 3.3, 5.1, 6.3], "RPBE": [-0.41, 0.96, 4.7, 6.2, 7.3], "bonds_at_the_saddle": "C–H 1.67 Å", "log10_prefactor": 14.7}]}, "the_precursor_alone": {"about": "One dose and purge of the precursor on the clean face at 400 °C, in rev-vdW-DF2's simulation.", "gases_given_off_less_taken_up_per_nm2": {"H2(g)": 4.6, "ZrCpCl3(g)": -2.6, "ZrCl4(g)": 1.9}, "left_on_each_nm2": {"Si*": 5.1, "CCC*": 2.2, "Zr(cyclo[CCHCHCHCH])*": 0.65, "C2*": 0.55, "CHCC*": 0.34, "Zr(Cp)*": 0.13}, "one_of_its_routes": "ZrCpCl3(g) → 3/4 ZrCl4(g) + 1/4 Zr(cyclo[CCHCHCHCH])* + 3/4 CCC* + 2 H2(g) + 3/4 C2*", "steps": [{"step": "ZrCpCl3(g) → ZrCpCl3*", "values": "as above"}, {"step": "ZrCpCl3* → ZrCpCl2* + Cl*", "values": "as above"}, {"step": "ZrCpCl2* → ZrCpCl* + Cl*", "values": "as above"}, {"step": "ZrCpCl* → Zr(Cp)* + Cl*", "times": "1/4", "rev-vdW-DF2": [-0.16, 0.68, 5.6, 6.9, 7.8], "r²SCAN+rVV10": [-0.2, 0.7, 5.5, 6.8, 7.7], "optB88-vdW": [-0.13, 0.67, 5.8, 7.0, 7.9], "RPBE": [-0.24, 0.46, 8.0, 8.9, 9.5], "bonds_at_the_saddle": "Zr–Cl 3.35 Å", "log10_prefactor": 12.9}, {"step": "ZrCpCl* → ZrCl* + (Cp)*", "times": "3/4", "values": "as above"}, {"step": "Zr(Cp)* → Zr(cyclo[CCHCHCHCH])* + H*", "times": "1/4", "rev-vdW-DF2": [0.34, 1.77, -5.3, -2.3, -0.1], "r²SCAN+rVV10": [0.32, 1.88, -6.6, -3.3, -1.0], "optB88-vdW": [0.43, 1.83, -6.0, -2.9, -0.6], "RPBE": [0.74, 2.05, -8.4, -4.8, -2.3], "bonds_at_the_saddle": "C–H 2.03 Å", "log10_prefactor": 13.2}, {"step": "(Cp)* → cyclo[CCHCHCHCH]* + H*", "times": "3/4", "values": "as above"}, {"step": "cyclo[CCHCHCHCH]* → CHCHCHCHC*", "times": "3/4", "rev-vdW-DF2": [0.36, 0.97, 4.4, 6.0, 7.2], "r²SCAN+rVV10": [0.25, 1.01, 4.0, 5.7, 6.9], "optB88-vdW": [0.32, 0.98, 4.3, 6.0, 7.1], "RPBE": [0.28, 1.07, 3.3, 5.1, 6.5], "bonds_at_the_saddle": "C–C 2.09 Å", "log10_prefactor": 14.6}, {"step": "CHCHCHCHC* → CHCHC* + C2H2*", "times": "3/4", "rev-vdW-DF2": [-0.56, 0.67, 5.6, 6.8, 7.6], "r²SCAN+rVV10": [-0.6, 0.74, 4.9, 6.1, 7.0], "optB88-vdW": [-0.51, 0.76, 4.7, 6.0, 6.9], "RPBE": [-0.32, 1.0, 2.1, 3.9, 5.1], "bonds_at_the_saddle": "C–C 1.97 Å", "log10_prefactor": 12.7}, {"step": "CHCHC* → CHCC* + H*", "times": "3/4", "rev-vdW-DF2": [0.22, 1.46, -0.6, 1.8, 3.6], "r²SCAN+rVV10": [0.15, 1.52, -1.3, 1.2, 3.1], "optB88-vdW": [0.23, 1.52, -1.3, 1.3, 3.1], "RPBE": [0.3, 1.57, -1.9, 0.8, 2.7], "bonds_at_the_saddle": "C–H 1.38 Å", "log10_prefactor": 14.6}, {"step": "CHCC* → CCC* + H*", "times": "3/4", "values": "as above"}, {"step": "C2H2* → CHC* + H*", "times": "3/4", "rev-vdW-DF2": [0.2, 0.86, 5.6, 6.9, 7.9], "r²SCAN+rVV10": [0.22, 1.01, 4.0, 5.6, 6.8], "optB88-vdW": [0.19, 0.92, 4.9, 6.4, 7.4], "RPBE": [0.35, 0.99, 4.2, 5.8, 6.9], "bonds_at_the_saddle": "C–H 1.53 Å", "log10_prefactor": 14.5}, {"step": "ZrCl* + Cl* → ZrCl2*", "times": "3/4", "rev-vdW-DF2": [-0.06, 0.8, 4.3, 5.8, 6.8], "r²SCAN+rVV10": [-0.02, 0.86, 3.7, 5.2, 6.4], "optB88-vdW": [-0.09, 0.76, 4.8, 6.1, 7.2], "RPBE": [-0.01, 0.59, 6.5, 7.6, 8.4], "bonds_at_the_saddle": "Zr–Cl 3.57 Å", "log10_prefactor": 12.8}, {"step": "ZrCl2* + Cl* → ZrCl3*", "times": "3/4", "rev-vdW-DF2": [0.0, 0.9, 3.4, 5.0, 6.2], "r²SCAN+rVV10": [0.05, 1.07, 1.5, 3.5, 4.9], "optB88-vdW": [-0.07, 0.87, 3.6, 5.2, 6.4], "RPBE": [0.04, 0.98, 2.5, 4.3, 5.6], "bonds_at_the_saddle": "Zr–Cl 3.36 Å", "log10_prefactor": 12.9}, {"step": "ZrCl3* + Cl* → ZrCl4*", "times": "3/4", "rev-vdW-DF2": [0.67, 0.88, 3.5, 5.2, 6.3], "r²SCAN+rVV10": [0.8, 0.85, 3.9, 5.5, 6.6], "optB88-vdW": [0.62, 0.77, 4.7, 6.1, 7.1], "RPBE": [0.74, 0.74, 4.6, 6.1, 7.1], "bonds_at_the_saddle": "Zr–Cl 3.19 Å", "log10_prefactor": 12.9}, {"step": "ZrCl4* → ZrCl4(g)", "times": "3/4", "rev-vdW-DF2": [1.64, 1.64, 0.9, 3.8, 5.8], "r²SCAN+rVV10": [1.64, 1.64, 1.0, 3.8, 5.8], "optB88-vdW": [1.61, 1.61, 1.2, 4.0, 6.0], "RPBE": [-0.02, 0.0, 13.0, 13.1, 13.1], "log10_prefactor": 18.2}, {"step": "CHC* → C2* + H*", "times": "3/4", "rev-vdW-DF2": [-0.05, 1.24, 1.3, 3.4, 4.9], "r²SCAN+rVV10": [-0.19, 1.27, 1.0, 3.1, 4.7], "optB88-vdW": [-0.07, 1.27, 1.1, 3.2, 4.7], "RPBE": [0.05, 1.32, 0.4, 2.7, 4.3], "bonds_at_the_saddle": "C–H 1.63 Å", "log10_prefactor": 14.3}, {"step": "2 H* → H2*", "times": "2", "values": "as above"}, {"step": "H2* → H2(g)", "times": "2", "values": "as above"}]}, "by_thermodynamics": {"about": "Each reactant's most favourable overall reaction by itself or with the film, whatever its rate, among the calculated solids and this network's gases, by rev-vdW-DF2's free energy at 300 °C.", "ZrCpCl3": {"reaction": "21/4 ZrSi2(s) + ZrCpCl3(g) → 11/2 ZrSi(s) + 5 SiC(s) + 3/4 ZrCl4(g) + 5/2 H2(g)", "electronic energy, and free energy at 200, 300 and 400 °C with each gas at 1 bar, in eV": {"rev-vdW-DF2": [-2.06, -3.41, -3.58, -3.75], "r²SCAN+rVV10": [-2.78, -4.14, -4.31, -4.47], "optB88-vdW": [-2.51, -3.87, -4.03, -4.2], "RPBE": [-0.85, -2.2, -2.37, -2.54]}, "agreement": "The functionals agree on the sign at 300 °C, where they differ by up to 1.94 eV, or 54% of its mean size."}, "SiH3N(CH3)2": {"reaction": "7/11 ZrSi2(s) + SiH3N(CH3)2(g) → 1/11 Si3N4(s) + 2 SiC(s) + 7/11 ZrN(s) + 9/2 H2(g)", "electronic energy, and free energy at 200, 300 and 400 °C with each gas at 1 bar, in eV": {"rev-vdW-DF2": [-2.01, -4.29, -4.62, -4.96], "r²SCAN+rVV10": [-2.11, -4.39, -4.72, -5.06], "optB88-vdW": [-2.2, -4.49, -4.81, -5.15], "RPBE": [-0.78, -3.07, -3.39, -3.73]}, "agreement": "The functionals agree on the sign at 300 °C, where they differ by up to 1.42 eV, or 32% of its mean size."}}, "decomposition_in_the_gas": {"method": "Single points in Gaussian bases in our DFT code, on PBE0-D3(BJ) structures, for the single steps that a search with the learned potential OrbMol-v2 found likeliest. Saddles have transition-state theory's rates, and bonds that break without one a ceiling, from rejoining at every collision. The rates are for 10 Pa of the vapour in 100 Pa of N2, and are forward ones alone, so less is lost where the products rejoin. Surfaces, chains and routes of several steps aren't counted, and can be far faster. Against 5 measured rates of silanes' and aluminium alkyls' eliminations at high pressure, the rates were off by a mean factor of 18.1 in ωB97M-V, 19.8 in PBE0-D3(BJ) and 86.0 in r²SCAN-D4. As free-energy barriers, in ωB97M-V, 8 differences between them of over 0.2 eV (0.68 on average) were 29% off, and 100% had the right sign. So ωB97M-V missed our pass mark (tenfold, with differences under 50% off and 85% right in sign). No transition metal's rate was checked, nor the slowing at low pressure. These rates aren't in the simulation.", "ZrCpCl3": {"fastest_at_400_°C": "ZrCpCl3 → ZrCl3 + Cp", "log10 of a ceiling on the calculated channels' forward rate per second at 200, 300 and 400 °C": {"ωB97M-V": [-26.3, -18.4, -12.9], "PBE0-D3(BJ)": [-25.7, -17.9, -12.4], "r²SCAN-D4": [-24.3, -16.7, -11.4], "ωB97M(2)": [-27.6, -19.5, -13.8], "CCSD(T)": [-27.1, -19.1, -13.4]}}, "SiH3N(CH3)2": {"fastest_at_400_°C": "SiH3N(CH3)2 → SiHN(CH3)2 + H2", "log10 of the calculated channels' forward rate per second at 200, 300 and 400 °C": {"ωB97M-V": [-14.8, -9.8, -6.3], "PBE0-D3(BJ)": [-13.4, -8.7, -5.3], "r²SCAN-D4": [-12.9, -8.3, -4.9], "ωB97M(2)": [-15.8, -10.6, -7.0], "CCSD(T)": [-15.0, -10.0, -6.5]}}}}, "simulated_growth": {"about": "Simulated every 25 °C. Growth is the metal's atoms a nm² in the last cycle, and counts from 0.15. It's unlimited, as in chemical vapour deposition, if it's over 30 or if a dose of the precursor by itself still deposits over a quarter as much after 200 to 1,900 s of it, on the shared steps, which lack any traps or routes that this cycle's add. That deposit may then still be changing, by tenfold or more. What one reactant deposits otherwise is named at about that share, and etching is a net loss of the metal. Such rates assume an endless supply of gas. Self-limited growth needn't be saturated, since the cycle may clear the residues that stop a reactant by itself. A window is where growth is self-limited, the metal's share of the deposit is within 9 at.% of the film's, the precursor doesn't go on depositing with its residues, and no foreign solid is named. One is named only if it's favoured at the end of every dose (in unlimited growth, of the precursor's), among the elements and the incomplete set of compounds, nearly all binary, that were calculated. The face also has to hold over one atom a nm² of each of its foreign elements, even if only in whole ligands, so a solid may be favoured within a window too. Of several, the one that gains most for each of its atoms is named, though another may be more stable. All four functionals put every checked deposition from a halide, a carbonyl or RuO4 too far uphill, by about half of its enthalpy's mean size, so a lack of growth, or etching, may be false even where they agree.", "doubt": "The precursor's carbon has no sink in the model's main runs, so any that stays shuts the face, and limits the growth by assumption. A lack of deposition by the precursor alone, or a window's upper end, is therefore no sign that it's stable. In the other limit, if its carbon can also become graphite with no barrier, which may be too easy, the precursor alone first goes on depositing at 450 °C in rev-vdW-DF2. Only bare C atoms and chains become graphite, so any other fragments can jam the face, and delay that by over 100 K. Near or below the simulated amounts of N*, DFT's layers rebuild the face or react, so their saturation is unsure, and a real face may go on reacting.", "rev-vdW-DF2": {"outcomes": {"50 to 100 °C": "no growth of ZrSi2, with solid Si3N4 favoured", "125 °C": "no growth of ZrSi2, with solid SiC favoured", "150 °C": "no growth of ZrSi2, with solid Si3N4 favoured", "175 °C": "no growth of ZrSi2, with solid SiC favoured", "200 to 400 °C": "no growth of ZrSi2, with solid Si3N4 favoured", "425 to 450 °C": "no growth of ZrSi2, with solid C favoured", "475 to 650 °C": "no growth of ZrSi2, with solid SiC favoured"}, "°C": [100, 150, 200, 250, 300, 350, 400], "Zr in a cycle": [0, 0, 0, 0, 0, 0, 0], "Si in a cycle": [0, 0, 0, 0, 0, 0, 0], "Zr from the precursor alone, with no sink for its carbon": [0, 0, 0, 0, 0, 0, 0], "Zr from the precursor alone, if its residues can form solids, and its carbon graphite, with no barrier": [0, 0, 0, 0, 0.011, 0.0082, 0.016], "C left in broken ligands by its first dose": [0, 0, 0, 0.0075, 0.15, 1.7, 12], "at_400_°C_where_the_cycles_give_no_growth": {"left_on_each_nm2": {"Si*": 15, "CCC*": 4.9, "N*": 1.9, "Zr(cyclo[CCHCHCHCH])*": 0.15}, "most_limiting_step": "The face is still slowly filling with C, of which the doses remove less than they bring."}}, "r²SCAN+rVV10": {"outcomes": {"50 to 425 °C": "no growth of ZrSi2, with solid Si3N4 favoured", "450 °C": "no growth of ZrSi2, with solid SiC favoured", "475 °C": "no growth of ZrSi2, with solid C favoured", "500 to 650 °C": "no growth of ZrSi2, with solid SiC favoured"}, "°C": [100, 150, 200, 250, 300, 350, 400], "Zr in a cycle": [0, 0, 0, 0, 0, 0, 0], "Si in a cycle": [0, 0, 0, 0, 0, 0, 0], "Zr from the precursor alone, with no sink for its carbon": [0, 0, 0, 0, 0, 0, 0], "Zr from the precursor alone, if its residues can form solids, and its carbon graphite, with no barrier": [0, 0, 0, 0, 0, 0.01, 0.0061], "C left in broken ligands by its first dose": [0, 0, 0, 0, 0.022, 0.24, 3.7], "at_400_°C_where_the_cycles_give_no_growth": {"left_on_each_nm2": {"Si*": 10, "N*": 6.8, "C2*": 3.6, "CCC*": 2.0}, "most_limiting_step": "ZrCl* → Zr* + Cl*, in the dose and purge of ZrCpCl3. Its barrier on the bare face is 1.50 eV. Made ten times faster both ways, it raises the growth a few cycles later from 0.00017 to 0.00037, the most of 1 tried that pile up no residue. Over the last 20 of 200 more cycles the mean growth is 0.0004 with that haste, and 0.00014 without. It makes a bare adatom, which real growth may not need."}}, "optB88-vdW": {"outcomes": {"50 to 300 °C": "no growth of ZrSi2, with solid Si3N4 favoured", "325 to 350 °C": "no growth of ZrSi2, with solid SiC favoured", "375 to 425 °C": "no growth of ZrSi2, with solid C favoured", "450 to 650 °C": "no growth of ZrSi2, with solid SiC favoured"}, "°C": [100, 150, 200, 250, 300, 350, 400], "Zr in a cycle": [0, 0, 0, 0, 0, 0, 0], "Si in a cycle": [0, 0, 0, 0, 0, 0, 0.0061], "Zr from the precursor alone, with no sink for its carbon": [0, 0, 0, 0, 0, 0, 0], "Zr from the precursor alone, if its residues can form solids, and its carbon graphite, with no barrier": [0, 0, 0, 0, 0.011, 0.0085, 0.057], "C left in broken ligands by its first dose": [0, 0, 0, 0.0082, 0.12, 1.2, 11], "at_400_°C_where_the_cycles_give_no_growth": {"left_on_each_nm2": {"Si*": 15, "CCC*": 4.7, "N*": 1.7, "Zr(cyclo[CCHCHCHCH])*": 0.28}, "most_limiting_step": "None was confirmed. Making Zr(cyclo[CCHCHCHCH])* → Zr* + cyclo[CCHCHCHCH]* ten times faster both ways raises the growth a few cycles later from 0.0028 to 0.014, the most of 16 tried that pile up no residue, but that gain fades. Over the last 20 of 200 more cycles the mean growth is 3e-10 with that haste, and 0.00048 without. No other step was followed so long."}}, "RPBE": {"outcomes": {"50 to 450 °C": "no growth of ZrSi2", "475 °C": "no growth of ZrSi2, with solid SiC favoured", "500 to 650 °C": "no growth of ZrSi2, with solid C favoured"}, "°C": [100, 150, 200, 250, 300, 350, 400], "Zr in a cycle": [0, 0, 0, 0, 0, 0, 0], "Si in a cycle": [0, 0, 0, 0, 0, 0, 0], "Zr from the precursor alone, with no sink for its carbon": [0, 0, 0, 0, 0, 0, 0], "Zr from the precursor alone, if its residues can form solids, and its carbon graphite, with no barrier": [0, 0, 0, 0, 0, 0, 0], "C left in broken ligands by its first dose": [0, 0, 0, 0, 0, 0, 0], "at_400_°C_where_the_cycles_give_no_growth": {"left_on_each_nm2": {"Si*": 6.6, "C*": 0.4}, "most_limiting_step": "The face is still slowly filling with C, of which the doses remove less than they bring."}}, "rev-vdW-DF2, if every adsorbate crowds every other": {"50 °C": "no growth of ZrSi2, with solid Si3N4 favoured", "75 to 200 °C": "no growth of ZrSi2, with solid SiC favoured", "225 to 350 °C": "no growth of ZrSi2", "375 to 450 °C": "no growth of ZrSi2, with solid C favoured", "475 to 650 °C": "no growth of ZrSi2"}, "rev-vdW-DF2, if a metal atom can join or leave the film with one halogen, as at a kink": {"50 to 100 °C": "no growth of ZrSi2, with solid Si3N4 favoured", "125 °C": "no growth of ZrSi2, with solid SiC favoured", "150 °C": "no growth of ZrSi2, with solid Si3N4 favoured", "175 °C": "no growth of ZrSi2, with solid SiC favoured", "200 to 400 °C": "no growth of ZrSi2, with solid Si3N4 favoured", "425 to 650 °C": "no growth of ZrSi2, with solid SiC favoured"}}, "one_simulated_cycle": {"about": "Cycle 100 of rev-vdW-DF2's simulation at 400 °C, on each nm². Only the largest amounts are given.", "doses": [{"dose": "ZrCpCl3", "gases_given_off_less_taken_up": {}, "left_after_its_purge": {"Si*": 15, "CCC*": 4.9, "N*": 1.9, "Zr(cyclo[CCHCHCHCH])*": 0.15, "C2*": 0.14, "CHCC*": 0.072}, "change_in_solids": {}}, {"dose": "SiH3N(CH3)2", "gases_given_off_less_taken_up": {"H2(g)": 0.0097}, "left_after_its_purge": {"Si*": 15, "CCC*": 4.9, "N*": 1.9, "Zr(cyclo[CCHCHCHCH])*": 0.15, "C2*": 0.14, "CHCC*": 0.074}, "change_in_solids": {}}]}, "simulated_window_up_to_400_°C": {"rev-vdW-DF2": "none", "r²SCAN+rVV10": "none", "optB88-vdW": "none", "RPBE": "none", "agreement": "No functional has one.", "rev-vdW-DF2, if every adsorbate crowds every other": "none", "rev-vdW-DF2, if a metal atom can join or leave the film with one halogen, as at a kink": "none"}}